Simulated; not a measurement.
{"formula": "FeRh2", "space_group": "Cm", "property": "electric field gradients and quadrupole couplings", "method": {"name": "r²SCAN", "program": "dft", "known_error": "In our tests on 74 crystals, none a known magnet or with a U, 83 quadrupole couplings lay typically 10% from the measured ones, but small ones can be far off, and in four salts with nearly degenerate d orbitals Fe's Mössbauer splittings were mostly 1.6 to 3 times too large."}, "notes": ["The gradients are for atoms at rest. Vzz is the tensor's principal value of largest size. A site's number counts its element's sites in the structure's order.", "The gradients are those of the magnetic state, whose order, uneven filling of the orbitals or slight distortion can give a site a gradient or an asymmetry that the structure's symmetry forbids. Where it makes a site's atoms differ, the largest is given.", "The remaining notes are on the crystal's structure and ground state.", "r²SCAN puts the magnetic metals Cr, Fe and Co too low in energy beside many of their compounds, so one that has been made can seem unstable, most of all where that element is among its competing phases.", "r²SCAN can give a metal moments that are too large, or that the real one lacks, and can choose the wrong order."], "caution": "Some of these results are doubtful; see the notes after them.", "values": {"sites": {"Fe1": {"Vzz_1e21_V_per_m2": 1.65, "asymmetry": 0.17, "Vzz_axis": "at 75° to its shortest bond (to Rh)"}, "Fe2": {"Vzz_1e21_V_per_m2": -1.28, "asymmetry": 0.49, "Vzz_axis": "along a (towards a neighbouring Rh)"}, "Rh1": {"Vzz_1e21_V_per_m2": -2.02, "asymmetry": 0.1}, "Rh2": {"Vzz_1e21_V_per_m2": -3.14, "asymmetry": 0.35}, "Rh3": {"Vzz_1e21_V_per_m2": -2.67, "asymmetry": 0.94}, "Rh4": {"Vzz_1e21_V_per_m2": 1.95, "asymmetry": 0.1}}}, "structure": {"cell": {"a": 9.697, "b": 2.696, "c": 6.333, "beta": 104.7}, "sites": [["Fe", "2a", 0, 0, 0], ["Fe", "2a", 0.3301, 0, 0.6748], ["Rh", "2a", 0.049, 0, 0.6208], ["Rh", "2a", 0.3885, 0, 0.2808], ["Rh", "2a", 0.6666, 0, 0.3402], ["Rh", "2a", 0.7249, 0, 0.9459]], "relaxed_in": "r²SCAN", "starting_structure": "a calculated one from the Alexandria database"}, "ground_state": {"method": "r²SCAN", "program": "dft", "energy_above_hull_meV_per_atom": 73, "magnetic_order": "antiferromagnetic"}, "notes_on_the_results": {"notes": ["By Löwdin's projections, Fe1's d orbitals hold 6.51 electrons, and dxy + dx²−y² − (dxz + dyz)/2 − dz² is +0.06, with z along the axis of Vzz; Fe2's d orbitals hold 6.51 electrons, and dxy + dx²−y² − (dxz + dyz)/2 − dz² is +0.01, with z along the axis of Vzz. These counts move charge from anions to cations, so they compare only between sites with like neighbours, and to about 0.03 electron. A positive imbalance makes Vzz more positive, but uneven p orbitals, which aren't counted, often outweigh it.", "At Rh1, Rh2, Rh3 and Rh4, a coarser mesh of k-points may change the gradient by up to a quarter, or by 0.04 × 10²¹ V/m² where it is small.", "Where the asymmetry is near 1, Vzz's sign and axis say little.", "The remaining notes are on the crystal's structure and ground state.", "Another structure of this formula, one from Alexandria in space group Cmmm, lies 13 meV per atom below the crystal."]}, "run_times": {"this_property": ["r²SCAN single point with electric field gradients, 2 runs (12 atoms, spin-polarised): 39 s (560 k-points) and 2.3 min (1,190 k-points) on 16 vCPUs.", "r²SCAN single point (12 atoms, 576 k-points, spin-polarised): 87 s on 16 vCPUs (Intel Xeon).", "Together these used 70 vCPU-minutes."]}}